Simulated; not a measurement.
{"formula": "CrAsTe4", "space_group": "P2/m", "property": "plasma frequency and Fermi velocity", "method": {"name": "r²SCAN+rVV10", "program": "The DFT code and BoltzTraP2 26.3.1", "known_error": "In our tests on 28 metals, its plasma frequencies missed the measured ones by 13% in the median and were mostly too high, most of all in the magnets Fe and FeSn, at 1.7 and 2.6 times the measured."}, "notes": ["BoltzTraP2 interpolated the bands from 1314 irreducible k-points. The sums over the Fermi surface are at 300 K, without spin–orbit coupling. The plasma frequency is Drude's, unscreened. All electrons are taken to have one mean free path λ, which isn't calculated. Correlations that make electrons heavier are left out.", "These are the figures of the magnetic order that is given, and can change much with that order.", "The remaining notes are on the crystal's structure and ground state.", "r²SCAN+rVV10 can give a metal moments that are too large, or that the real one lacks, and can choose the wrong order."], "structure": {"cell": {"a": 5.806, "b": 3.914, "c": 7.13, "beta": 94.77}, "sites": [["Cr", "1a", 0, 0, 0], ["As", "1f", 0, 0.5, 0.5], ["Te", "2m", 0.2663, 0, 0.3247], ["Te", "2n", 0.2638, 0.5, 0.8593]], "relaxed_in": "r²SCAN+rVV10", "starting_structure": "a calculated one from the Alexandria database"}, "values": {"plasma_frequency_eV": 2.49, "rms_fermi_velocity_1e5_m_per_s": 4.29, "resistivity_times_mean_free_path_1e-16_ohm_m2": 36.9, "lowest_plasma_frequency_eV": 1.79, "highest_plasma_frequency_eV": 3.07, "resistivity_times_mean_free_path_along_best_axis_1e-16_ohm_m2": 25.5, "resistivity_times_mean_free_path_along_worst_axis_1e-16_ohm_m2": 62.6}, "ground_state": {"method": "r²SCAN+rVV10", "program": "dft", "energy_above_hull_meV_per_atom": 53, "magnetic_order": "antiferromagnetic"}, "notes_on_the_results": {"notes": ["The plasma frequency is 3.07 eV along b, 2.44 at 23° from [10−1] and 1.79 at 11° from [101], with a root mean square of 2.49. On their own k-mesh, these sums have 0.35 states per eV and atom at the Fermi level.", "The resistivity times λ is 25.5 × 10⁻¹⁶ Ω m² along b, 38.4 at 23° from a and 62.6 at 14° from [101], with a harmonic mean of 36.9."]}, "run_times": {"this_property": ["r²SCAN+rVV10 single point with band energies, 8 runs (12 atoms, 270 k-points, spin-polarised): from 31 s (bands at 72 k-points) to 80 s (bands at 493 k-points) on 16 vCPUs (AMD EPYC), summing to 8.3 min.", "BoltzTraP2, band interpolation and Boltzmann transport, 4 runs (12 atoms, 14 bands): from 4 s (72 irreducible k-points) to 13 s (1,314 irreducible k-points) on 4 vCPUs (AMD EPYC), summing to 28 s.", "Together these used 2.3 vCPU-hours."]}}